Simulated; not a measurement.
{"formula": "(H3O)4(SO4)2·9H2O", "space_group": "Cm", "property": "spin–orbit splittings at the band edges", "method": {"name": "r²SCAN with spin–orbit coupling", "program": "dft", "known_error": "In our tests on 11 semiconductors with no atom heavier than tellurium, r²SCAN's split-off energies were typically 5% under the measured ones (in Carrier and Wei, arXiv:cond-mat/0403409), while its gaps are usually too narrow, and its spin splittings have had only one test against measurement (Sakano et al., arXiv:1205.3005)."}, "notes": ["The bands, and so the gap, were made self-consistent with spin–orbit coupling, with no atom moved.", "Coordinates of k are in the reciprocal axes of the conventional cell.", "The remaining notes are on the crystal's structure and ground state.", "In a crystal of molecules, the gap in r²SCAN+rVV10 was typically 35 to 45% narrower than by G₀W₀ in our tests."], "caution": "The crystal's structure or ground state is in some doubt; see the notes after the results.", "values": {"r²SCAN_gap_without_the_coupling_eV": 6.02, "r²SCAN_gap_with_the_coupling_eV": 6.02, "valence_top_at": "near k = (0.01, 0.93, 0)", "conduction_bottom_at": "Γ", "valence_spin_splitting_meV": 0, "valence_spin_splitting_coefficient_α_eV_Å": "under 0.05", "conduction_spin_splitting_meV": 0, "conduction_spin_splitting_coefficient_α_eV_Å": "under 0.05"}, "structure": {"cell": {"a": 6.131, "b": 26.41, "c": 5.792, "beta": 111.07}, "sites": [["H", "2a", 0, 0, 0], ["H", "2a", 0.2346, 0, 0.7308], ["H", "4b", 0.0007, 0.2319, 0.2447], ["H", "4b", 0.0321, 0.0963, 0.2642], ["H", "4b", 0.0257, 0.2029, 0.526], ["H", "4b", 0.0733, 0.3951, 0.828], ["H", "4b", 0.0732, 0.4226, 0.5826], ["H", "4b", 0.0986, 0.0335, 0.475], ["H", "4b", 0.2273, 0.3277, 0.5771], ["H", "4b", 0.2473, 0.4672, 0.8917], ["H", "4b", 0.2372, 0.1955, 0.4132], ["H", "4b", 0.3202, 0.4194, 0.3417], ["H", "4b", 0.3557, 0.0299, 0.104], ["H", "4b", 0.3677, 0.2745, 0.8912], ["H", "4b", 0.4209, 0.2186, -0.0081], ["H", "4b", 0.4623, 0.347, 0.7852], ["S", "4b", 0.393, 0.1287, 0.1652], ["O", "2a", 0.1924, 0, 0.546], ["O", "2a", 0.2664, 0, 0.0164], ["O", "2a", 0.8309, 0, 0.9845], ["O", "4b", 0.0148, 0.4207, 0.2551], ["O", "4b", 0.1411, 0.4228, 0.7628], ["O", "4b", 0.116, 0.2194, 0.429], ["O", "4b", 0.1398, 0.1191, 0.051], ["O", "4b", 0.3599, 0.2512, 0.0219], ["O", "4b", 0.3869, 0.3178, 0.6826], ["O", "4b", 0.4416, 0.1623, 0.3841], ["O", "4b", 0.4846, 0.1517, -0.0135], ["O", "4b", 0.4913, 0.4182, 0.4]], "relaxed_in": "r²SCAN+rVV10", "starting_structure": "a calculated one from the Materials Project"}, "ground_state": {"method": "r²SCAN+rVV10", "program": "dft", "energy_above_hull_meV_per_atom": 0, "magnetic_order": "none"}, "notes_on_the_results": {"notes": ["Without the coupling, neither edge is a threefold level that lies clear of the other bands, so no split-off energy is given.", "Spins at the valence edge: the band's two branches lie within 1 meV of each other. Near the zone-boundary point k = (0, 1, 0) they have no splitting that is linear in k, or one with a coefficient under 0.05 eV Å.", "Spins at the conduction edge: the band's two branches lie within 1 meV of each other. Near Γ they have no splitting that is linear in k, or one with a coefficient under 0.05 eV Å.", "The remaining notes are on the crystal's structure and ground state.", "Learned potentials relaxed some other structures of this formula and put them higher, and DFT didn't calculate them, so one may still be lower."]}, "run_times": {"this_property": ["r²SCAN single point, 2 runs (53 atoms): 13 s (96 k-points) and 15 s (32 k-points) on 16 vCPUs.", "r²SCAN single point with band energies, 2 runs (53 atoms, 32 k-points): 15 s (bands at 10 k-points) and 37 s (bands at 48 k-points) on 16 vCPUs (Intel Xeon).", "r²SCAN+SOC single point with band energies (53 atoms, 32 k-points, with a search for the band edges over many further k-points): 2.4 min on 16 vCPUs (Intel Xeon).", "Together these used 59 vCPU-minutes."]}}